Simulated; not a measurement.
{"material": "Hf₂Ni on AlGaSb₂(110)", "family": "metallic compounds on III–V and II–VI semiconductors", "design": {"semiconductor": "AlGaSb2", "face": "(110)", "contact": "Hf2Ni"}, "name": "Hf₂Ni on AlGaSb₂(110)", "semiconductor": "AlGaSb2", "semiconductor_face": "(110)", "contact": "Hf2Ni", "contact_structure": "relaxed from COD 1524523", "contact_space_group": "I4/mcm", "spin": "none, so any magnetic order is left out", "terminating_element": null, "segregated_element": null, "method": "Periodic cells of alternating semiconductor and contact, each with two interfaces and its own orientation of the contact, which takes the strain. The learned potential PET-MAD chose each cell's endings and arrangement. Our DFT code then relaxed all but the semiconductor's middle in r²SCAN (PAW, 480 eV). A barrier joins r²SCAN's Fermi level to the bulk's HSE06 band edges through the electrostatic potential in that middle, with spin–orbit coupling in the valence edge. It and the interface energy are means of the cell's two interfaces. The interface energy is against the bulk semiconductor and the strained contact, whose strain energy is the learned potential's, at the chemical potentials given, which are in the middle of any range that is left free, and against the pure element for any added atoms. That with no reservoir has each cell at the potentials that favour it least, of those that the two crystals allow with the difference between the two mixed elements held as given. A relaxation has settled once its forces are under 0.12 eV/Å and the next step promises under 0.03 eV, or once they are under 0.35 eV/Å and two steps have gained under 0.03 eV.", "check_against_measurements": {"summary": "This method failed its comparison with measurements on such contacts. Against 47 published barriers of cleanly laid contacts on III–V crystals, nearly all pure metals and two on an antimony-covered face, it was 0.30 eV off (root mean square), and 0.19 eV too low on average. The difference between two contacts on one crystal was 0.22 eV off, which is worse than the 0.17 eV of predicting none, though the difference between two semiconductors under one metal did beat that. These compounds, the ordered alloys and interface energies are unchecked. So these values are this method's, and aren't known to be a real contact's.", "properties": {}}, "notes": ["every interface is clean and at 0 K; the search lets the outer 3 to 4 Å of each crystal mix, which for a reactive metal can take up most or all of the contact, as that may be only 11 Å thick", "the search is short and can miss the lowest arrangement, and the barriers have no image lowering or band bending", "the k-mesh is shifted to leave out the zone's centre, so states at a band's very edge aren't sampled; a negative barrier means that the Fermi level lies in the band, and its size is rough", "VASP supplied the band edges' small steps from the k-mesh to the true extrema, and the spin–orbit shift", "the two mixed elements' chemical potentials differ as the energies of formation of AlSb and GaSb do, or as nearly as the contact allows", "AlGaSb₂ is an ordered crystal, which stands for the alloy with equal parts", "a parent compound's calculated gap is 0.2 to 0.4 eV too narrow, so this crystal's is probably narrower than the real alloy's"], "electron_barrier_eV": 0.33, "hole_barrier_eV": 0.52, "hse06_band_gap_eV": 0.85, "interface_energy_J_per_m2": 0.11, "interface_energy_with_no_reservoir_J_per_m2": 0.22, "values_are": "means over the cells", "cells_without_a_result": 0, "barrier_standard_error_eV": 0.1, "barrier_standard_error_is": "from the 0.14 eV by which such a contact's cells usually scatter", "chemical_potentials_against_the_elements_eV": {"Al": -0.3, "Ga": -0.23, "Sb": -0.23, "Hf": -0.24, "Ni": -0.48}, "cells": [{"contact_face": "(001)", "contact_strains_percent": [2.5, -3.5], "area_angstrom2": 80.4, "formula": "Al18Ga18Hf42Ni24Sb38", "electron_barrier_eV": 0.41, "hole_barrier_eV": 0.43, "interface_energy_J_per_m2": 0.03, "k_mesh": [4, 2, 1], "largest_force_eV_per_angstrom": 0.064, "relaxation_settled": true, "thickest_mixed_layer_angstrom": 0.5, "contact_atoms": 66, "contact_atoms_over_3.6_angstrom_from_the_semiconductors": 40, "structure_from_the_learned_potential": {"lattice_angstrom": [[0.0, 6.152, 0.0], [-13.075, 0.0, 0.0], [2.237, -2.989, 39.83]], "species": ["Ni", "Ni", "Ni", "Ni", "Hf", "Hf", "Hf", "Hf", "Hf", "Hf", "Hf", "Hf", "Ni", "Ni", "Ni", "Ni", "Ga", "Ga", "Ga", "Sb", "Sb", "Sb", "Sb", "Hf", "Al", "Al", "Sb", "Sb", "Sb", "Al", "Sb", "Ga", "Ga", "Sb", "Ga", "Sb", "Sb", "Al", "Sb", "Al", "Sb", "Al", "Ga", "Sb", "Ga", "Sb", "Ga", "Sb", "Sb", "Al", "Sb", "Al", "Sb", "Al", "Ga", "Sb", "Ga", "Sb", "Ga", "Sb", "Sb", "Al", "Sb", "Al", "Sb", "Al", "Ga", "Sb", "Ga", "Sb", "Ga", "Sb", "Sb", "Sb", "Al", "Al", "Al", "Sb", "Ga", "Sb", "Ga", "Sb", "Sb", "Ga", "Hf", "Sb", "Sb", "Sb", "Al", "Al", "Al", "Sb", "Ni", "Ni", "Ni", "Ni", "Hf", "Hf", "Hf", "Hf", "Hf", "Hf", "Hf", "Hf", "Ni", "Ni", "Ni", "Ni", "Hf", "Hf", "Hf", "Hf", "Hf", "Hf", "Hf", "Hf", "Ni", "Ni", "Ni", "Ni", "Hf", "Hf", "Hf", "Hf", "Hf", "Hf", "Hf", "Hf", "Ni", "Ni", "Ni", "Ni", "Hf", "Hf", "Hf", "Hf", "Hf", "Hf", "Hf", "Hf"], "cartesian_positions_angstrom": [[-12.045, 0.321, -15.946], [-8.746, 3.345, -15.91], [-2.249, 3.359, -15.849], [-5.489, 0.32, -15.828], [-10.931, 2.376, -14.656], [-9.885, 5.386, -14.65], [-1.159, 1.316, -14.611], [-0.041, 4.426, -14.616], [-7.678, 1.309, -14.576], [-3.302, 5.372, -14.512], [-6.593, 4.438, -14.514], [-4.346, 2.328, -14.463], [-12.028, 0.29, -13.344], [-8.833, 3.377, -13.291], [-5.55, 0.306, -13.196], [-2.249, 3.372, -13.044], [-7.941, 5.46, -12.315], [-4.56, 4.422, -12.281], [-1.065, 5.435, -12.272], [-12.966, 2.48, -12.298], [-6.535, 2.444, -12.187], [-9.903, 1.292, -12.103], [-3.164, 1.105, -12.044], [-10.969, 4.569, -11.915], [-2.146, 3.133, -10.281], [-10.877, 2.846, -9.794], [-8.684, 4.64, -9.765], [0.01, 4.745, -9.727], [-4.354, 4.477, -9.607], [-6.553, 3.063, -9.584], [-2.168, 1.695, -7.797], [-4.25, 0.068, -7.599], [-8.743, 6.142, -7.597], [-10.928, 1.476, -7.564], [-0.12, 0.073, -7.559], [-6.542, 1.427, -7.548], [-8.716, 4.62, -5.448], [-10.896, 3.076, -5.448], [-4.358, 4.62, -5.448], [-6.537, 3.076, -5.448], [0.0, 4.62, -5.448], [-2.179, 3.076, -5.448], [-8.716, 0.0, -3.269], [-10.896, 1.532, -3.269], [-4.358, 0.0, -3.269], [-6.537, 1.532, -3.269], [0.0, 0.0, -3.269], [-2.179, 1.532, -3.269], [-8.716, 4.62, -1.09], [-10.896, 3.076, -1.09], [-4.358, 4.62, -1.09], [-6.537, 3.076, -1.09], [0.0, 4.62, -1.09], [-2.179, 3.076, -1.09], [-8.716, 0.0, 1.09], [-10.896, 1.532, 1.09], [-4.358, 0.0, 1.09], [-6.537, 1.532, 1.09], [0.0, 0.0, 1.09], [-2.179, 1.532, 1.09], [-8.716, 4.62, 3.269], [-10.896, 3.076, 3.269], [-4.358, 4.62, 3.269], [-6.537, 3.076, 3.269], [0.0, 4.62, 3.269], [-2.179, 3.076, 3.269], [-8.716, 0.0, 5.448], [-10.896, 1.532, 5.448], [-4.358, 0.0, 5.448], [-6.537, 1.532, 5.448], [0.0, 0.0, 5.448], [-2.179, 1.532, 5.448], [-4.369, 4.558, 7.594], [-8.746, 4.585, 7.606], [-6.558, 3.086, 7.6], [-2.148, 3.094, 7.604], [-10.94, 3.067, 7.623], [-13.064, 4.62, 7.639], [-4.356, 0.035, 9.653], [-2.165, 1.473, 9.705], [-8.645, 5.978, 9.845], [-6.44, 1.656, 9.828], [-10.997, 1.677, 9.886], [-0.037, 6.066, 9.9], [-8.73, 1.437, 11.988], [-0.906, 4.374, 12.189], [-7.663, 4.393, 12.272], [-4.285, 5.638, 12.315], [-5.63, 2.471, 12.339], [-11.95, 2.466, 12.384], [-2.252, 1.483, 12.378], [-10.767, 5.65, 12.522], [-3.297, 3.476, 13.331], [-0.016, 0.44, 13.389], [-6.596, 0.412, 13.4], [-9.81, 3.408, 13.46], [-2.122, 5.519, 14.632], [-4.36, 1.468, 14.653], [-1.08, 2.421, 14.708], [-5.446, 4.481, 14.703], [-7.652, 2.391, 14.745], [-10.887, 1.45, 14.788], [-8.694, 5.524, 14.797], [-11.99, 4.488, 14.804], [-3.265, 3.496, 15.985], [-6.509, 0.366, 16.04], [-0.016, 0.389, 16.054], [-9.802, 3.486, 16.098], [-7.569, 4.463, 17.361], [-1.078, 4.478, 17.318], [-8.735, 1.396, 17.378], [-2.216, 1.41, 17.324], [-4.323, 5.528, 17.318], [-10.87, 5.54, 17.379], [-5.447, 2.446, 17.322], [-12.031, 2.459, 17.381], [-9.802, 3.468, 18.692], [-3.261, 3.471, 18.664], [-6.51, 0.387, 18.674], [-0.02, 0.384, 18.686], [-10.88, 1.406, 19.999], [-4.329, 1.407, 19.989], [-12.015, 4.482, 20.001], [-5.44, 4.483, 19.988], [-7.591, 2.443, 19.987], [-1.09, 2.436, 20.003], [-8.72, 5.516, 19.987], [-2.186, 5.512, 20.003], [-0.017, 0.382, 21.327], [-6.508, 0.387, 21.295], [-9.806, 3.468, 21.291], [-3.257, 3.458, 21.327], [-1.074, 4.464, 22.682], [-7.569, 4.458, 22.608], [-2.207, 1.4, 22.686], [-8.743, 1.39, 22.589], [-10.872, 5.531, 22.629], [-4.313, 5.522, 22.655], [-12.026, 2.449, 22.63], [-5.446, 2.443, 22.655]]}, "structure_relaxed_in_r2scan": {"lattice_angstrom": [[0.0, 6.152, 0.0], [-13.075, 0.0, 0.0], [2.241, -2.971, 39.855]], "species": ["Ni", "Ni", "Ni", "Ni", "Hf", "Hf", "Hf", "Hf", "Hf", "Hf", "Hf", "Hf", "Ni", "Ni", "Ni", "Ni", "Ga", "Ga", "Ga", "Sb", "Sb", "Sb", "Sb", "Hf", "Al", "Al", "Sb", "Sb", "Sb", "Al", "Sb", "Ga", "Ga", "Sb", "Ga", "Sb", "Sb", "Al", "Sb", "Al", "Sb", "Al", "Ga", "Sb", "Ga", "Sb", "Ga", "Sb", "Sb", "Al", "Sb", "Al", "Sb", "Al", "Ga", "Sb", "Ga", "Sb", "Ga", "Sb", "Sb", "Al", "Sb", "Al", "Sb", "Al", "Ga", "Sb", "Ga", "Sb", "Ga", "Sb", "Sb", "Sb", "Al", "Al", "Al", "Sb", "Ga", "Sb", "Ga", "Sb", "Sb", "Ga", "Hf", "Sb", "Sb", "Sb", "Al", "Al", "Al", "Sb", "Ni", "Ni", "Ni", "Ni", "Hf", "Hf", "Hf", "Hf", "Hf", "Hf", "Hf", "Hf", "Ni", "Ni", "Ni", "Ni", "Hf", "Hf", "Hf", "Hf", "Hf", "Hf", "Hf", "Hf", "Ni", "Ni", "Ni", "Ni", "Hf", "Hf", "Hf", "Hf", "Hf", "Hf", "Hf", "Hf", "Ni", "Ni", "Ni", "Ni", "Hf", "Hf", "Hf", "Hf", "Hf", "Hf", "Hf", "Hf"], "cartesian_positions_angstrom": [[-12.056, 0.294, -15.969], [-8.76, 3.338, -15.95], [-2.25, 3.369, -15.888], [-5.503, 0.305, -15.871], [-10.935, 2.377, -14.677], [-9.877, 5.401, -14.63], [-1.19, 1.327, -14.613], [-0.039, 4.403, -14.627], [-7.692, 1.293, -14.6], [-3.302, 5.38, -14.559], [-6.594, 4.422, -14.543], [-4.365, 2.323, -14.488], [-12.035, 0.306, -13.368], [-8.806, 3.362, -13.301], [-5.555, 0.297, -13.198], [-2.27, 3.4, -13.016], [-7.919, 5.44, -12.298], [-4.508, 4.424, -12.285], [-0.995, 5.444, -12.254], [-12.986, 2.477, -12.286], [-6.524, 2.451, -12.209], [-9.921, 1.315, -12.111], [-3.167, 1.097, -12.058], [-10.964, 4.557, -11.922], [-2.124, 3.11, -10.215], [-10.906, 2.872, -9.772], [-8.674, 4.628, -9.78], [0.008, 4.762, -9.702], [-4.344, 4.483, -9.617], [-6.544, 3.056, -9.584], [-2.168, 1.685, -7.776], [-4.255, 0.062, -7.597], [-8.737, 6.128, -7.605], [-10.913, 1.48, -7.562], [-0.098, 0.087, -7.542], [-6.541, 1.422, -7.55], [-8.716, 4.62, -5.448], [-10.896, 3.076, -5.448], [-4.358, 4.62, -5.448], [-6.537, 3.076, -5.448], [0.0, 4.62, -5.448], [-2.179, 3.076, -5.448], [-8.716, 0.0, -3.269], [-10.896, 1.532, -3.269], [-4.358, 0.0, -3.269], [-6.537, 1.532, -3.269], [0.0, 0.0, -3.269], [-2.179, 1.532, -3.269], [-8.716, 4.62, -1.09], [-10.896, 3.076, -1.09], [-4.358, 4.62, -1.09], [-6.537, 3.076, -1.09], [0.0, 4.62, -1.09], [-2.179, 3.076, -1.09], [-8.716, 0.0, 1.09], [-10.896, 1.532, 1.09], [-4.358, 0.0, 1.09], [-6.537, 1.532, 1.09], [0.0, 0.0, 1.09], [-2.179, 1.532, 1.09], [-8.716, 4.62, 3.269], [-10.896, 3.076, 3.269], [-4.358, 4.62, 3.269], [-6.537, 3.076, 3.269], [0.0, 4.62, 3.269], [-2.179, 3.076, 3.269], [-8.716, 0.0, 5.448], [-10.896, 1.532, 5.448], [-4.358, 0.0, 5.448], [-6.537, 1.532, 5.448], [0.0, 0.0, 5.448], [-2.179, 1.532, 5.448], [-4.366, 4.556, 7.583], [-8.728, 4.605, 7.61], [-6.549, 3.069, 7.624], [-2.154, 3.082, 7.613], [-10.924, 3.085, 7.605], [-13.07, 4.606, 7.594], [-4.369, 0.015, 9.649], [-2.17, 1.458, 9.713], [-8.696, 5.99, 9.849], [-6.427, 1.658, 9.866], [-11.025, 1.716, 9.865], [-0.014, 6.078, 9.802], [-8.737, 1.44, 11.986], [-0.89, 4.39, 12.19], [-7.65, 4.388, 12.304], [-4.272, 5.638, 12.328], [-5.614, 2.466, 12.347], [-11.9, 2.459, 12.391], [-2.23, 1.477, 12.379], [-10.774, 5.651, 12.506], [-3.299, 3.463, 13.331], [-0.032, 0.461, 13.384], [-6.563, 0.405, 13.394], [-9.815, 3.405, 13.473], [-2.132, 5.523, 14.644], [-4.355, 1.454, 14.661], [-1.072, 2.436, 14.718], [-5.458, 4.468, 14.72], [-7.636, 2.398, 14.724], [-10.876, 1.435, 14.812], [-8.701, 5.523, 14.809], [-12.003, 4.493, 14.789], [-3.268, 3.485, 16.015], [-6.524, 0.367, 16.065], [-0.019, 0.404, 16.085], [-9.812, 3.474, 16.12], [-7.578, 4.459, 17.382], [-1.093, 4.488, 17.343], [-8.728, 1.394, 17.378], [-2.216, 1.405, 17.332], [-4.324, 5.525, 17.335], [-10.881, 5.53, 17.386], [-5.441, 2.443, 17.333], [-12.035, 2.465, 17.401], [-9.807, 3.461, 18.696], [-3.262, 3.469, 18.662], [-6.511, 0.382, 18.668], [-0.017, 0.384, 18.689], [-10.879, 1.425, 20.009], [-4.329, 1.426, 19.993], [-12.007, 4.498, 20.012], [-5.446, 4.496, 19.994], [-7.587, 2.418, 19.987], [-1.081, 2.418, 20.014], [-8.714, 5.496, 19.997], [-2.18, 5.498, 20.011], [-0.016, 0.381, 21.345], [-6.511, 0.383, 21.307], [-9.806, 3.467, 21.308], [-3.26, 3.457, 21.34], [-1.084, 4.471, 22.679], [-7.576, 4.457, 22.613], [-2.216, 1.396, 22.697], [-8.734, 1.399, 22.597], [-10.878, 5.528, 22.642], [-4.323, 5.521, 22.652], [-12.028, 2.458, 22.633], [-5.443, 2.442, 22.648]]}}, {"contact_face": "(101)", "contact_strains_percent": [5.7, -3.5], "area_angstrom2": 53.6, "formula": "Al12Ga12Hf33Ni16Sb24", "electron_barrier_eV": 0.25, "hole_barrier_eV": 0.6, "interface_energy_J_per_m2": 0.18, "k_mesh": [4, 4, 1], "largest_force_eV_per_angstrom": 0.098, "relaxation_settled": true, "thickest_mixed_layer_angstrom": 1.2, "contact_atoms": 49, "contact_atoms_over_3.6_angstrom_from_the_semiconductors": 30, "structure_from_the_learned_potential": {"lattice_angstrom": [[0.0, 6.152, 0.0], [-8.716, 0.0, 0.0], [-4.192, -2.234, 41.383]], "species": ["Hf", "Hf", "Ni", "Ni", "Hf", "Hf", "Hf", "Ni", "Hf", "Ga", "Hf", "Hf", "Ga", "Sb", "Sb", "Sb", "Sb", "Al", "Al", "Sb", "Ga", "Ga", "Sb", "Sb", "Al", "Sb", "Al", "Ga", "Sb", "Ga", "Sb", "Sb", "Al", "Sb", "Al", "Ga", "Sb", "Ga", "Sb", "Sb", "Al", "Sb", "Al", "Ga", "Sb", "Ga", "Sb", "Sb", "Al", "Sb", "Al", "Ga", "Ga", "Sb", "Sb", "Hf", "Sb", "Al", "Ni", "Sb", "Al", "Hf", "Ni", "Hf", "Ni", "Hf", "Hf", "Hf", "Hf", "Ni", "Ni", "Hf", "Hf", "Hf", "Hf", "Ni", "Ni", "Hf", "Hf", "Hf", "Hf", "Ni", "Ni", "Hf", "Hf", "Hf", "Hf", "Ni", "Ni", "Hf", "Hf", "Hf", "Hf", "Ni", "Ni", "Hf", "Hf"], "cartesian_positions_angstrom": [[-0.699, 0.982, -15.606], [-5.008, 4.052, -15.475], [-7.835, 5.081, -15.133], [-3.522, 1.941, -15.115], [-1.808, 4.15, -14.879], [-6.045, 1.04, -14.858], [-8.05, 2.908, -13.521], [-1.773, 1.823, -13.495], [-3.679, 5.946, -13.074], [-6.249, 4.842, -13.18], [-0.07, 6.003, -12.725], [-4.26, 2.888, -12.586], [-1.702, 3.898, -12.219], [-6.343, 1.08, -11.792], [-2.113, 1.212, -11.108], [-4.317, 4.76, -10.052], [-8.662, 4.659, -9.955], [-6.47, 3.11, -9.931], [-2.192, 3.266, -9.432], [-6.529, 1.598, -7.696], [-8.664, 6.144, -7.662], [-4.417, 6.155, -7.655], [-2.18, 1.459, -7.506], [-4.358, 4.62, -5.448], [-6.537, 3.076, -5.448], [0.0, 4.62, -5.448], [-2.179, 3.076, -5.448], [-4.358, 0.0, -3.269], [-6.537, 1.532, -3.269], [0.0, 0.0, -3.269], [-2.179, 1.532, -3.269], [-4.358, 4.62, -1.09], [-6.537, 3.076, -1.09], [0.0, 4.62, -1.09], [-2.179, 3.076, -1.09], [-4.358, 0.0, 1.09], [-6.537, 1.532, 1.09], [0.0, 0.0, 1.09], [-2.179, 1.532, 1.09], [-4.358, 4.62, 3.269], [-6.537, 3.076, 3.269], [0.0, 4.62, 3.269], [-2.179, 3.076, 3.269], [-4.358, 0.0, 5.448], [-6.537, 1.532, 5.448], [0.0, 0.0, 5.448], [-2.179, 1.532, 5.448], [-4.335, 4.595, 7.583], [-6.536, 3.118, 7.583], [-0.024, 4.621, 7.648], [-2.181, 3.046, 7.65], [-0.036, 0.115, 9.695], [-4.336, 6.146, 9.713], [-6.469, 1.607, 9.782], [-2.274, 1.772, 10.074], [-1.871, 5.542, 11.72], [-4.52, 4.238, 11.854], [-7.918, 0.603, 12.068], [-6.408, 2.541, 12.134], [-0.035, 3.559, 12.614], [-4.918, 0.768, 12.913], [-2.285, 1.961, 13.526], [-0.544, 5.955, 13.902], [-6.582, 4.89, 13.953], [-4.862, 2.842, 14.129], [-3.254, 5.027, 14.475], [-7.458, 1.77, 14.573], [-0.581, 3.922, 15.698], [-4.88, 0.848, 15.857], [-3.079, 2.886, 15.975], [-7.503, 5.892, 16.161], [-1.397, 0.86, 16.338], [-5.69, 3.88, 16.541], [-7.564, 1.883, 17.77], [-3.131, 4.952, 17.734], [-5.784, 5.997, 18.18], [-1.408, 2.904, 18.083], [-8.401, 4.938, 18.504], [-3.984, 1.888, 18.526], [-5.791, 3.904, 19.78], [-1.439, 0.848, 19.778], [-4.05, 5.946, 20.15], [-8.412, 2.868, 20.139], [-6.666, 0.839, 20.531], [-2.306, 3.919, 20.502], [-8.45, 4.949, 21.793], [-4.071, 1.869, 21.796], [-6.698, 2.913, 22.16], [-2.338, 5.986, 22.165], [-0.584, 1.864, 22.54], [-4.941, 4.939, 22.531], [-6.762, 0.818, 23.805], [-2.354, 3.898, 23.82], [-4.976, 2.828, 24.178], [-0.63, 5.928, 24.2], [-7.593, 3.919, 24.541], [-3.146, 0.851, 24.58]]}, "structure_relaxed_in_r2scan": {"lattice_angstrom": [[0.0, 6.152, 0.0], [-8.716, 0.0, 0.0], [-4.208, -2.236, 41.39]], "species": ["Hf", "Hf", "Ni", "Ni", "Hf", "Hf", "Hf", "Ni", "Hf", "Ga", "Hf", "Hf", "Ga", "Sb", "Sb", "Sb", "Sb", "Al", "Al", "Sb", "Ga", "Ga", "Sb", "Sb", "Al", "Sb", "Al", "Ga", "Sb", "Ga", "Sb", "Sb", "Al", "Sb", "Al", "Ga", "Sb", "Ga", "Sb", "Sb", "Al", "Sb", "Al", "Ga", "Sb", "Ga", "Sb", "Sb", "Al", "Sb", "Al", "Ga", "Ga", "Sb", "Sb", "Hf", "Sb", "Al", "Ni", "Sb", "Al", "Hf", "Ni", "Hf", "Ni", "Hf", "Hf", "Hf", "Hf", "Ni", "Ni", "Hf", "Hf", "Hf", "Hf", "Ni", "Ni", "Hf", "Hf", "Hf", "Hf", "Ni", "Ni", "Hf", "Hf", "Hf", "Hf", "Ni", "Ni", "Hf", "Hf", "Hf", "Hf", "Ni", "Ni", "Hf", "Hf"], "cartesian_positions_angstrom": [[-0.712, 0.978, -15.611], [-4.973, 4.043, -15.509], [-7.839, 5.088, -15.185], [-3.534, 1.92, -15.149], [-1.796, 4.174, -14.896], [-6.039, 1.016, -14.893], [-8.07, 2.898, -13.56], [-1.785, 1.841, -13.504], [-3.668, 5.964, -13.077], [-6.237, 4.799, -13.21], [-0.073, 5.991, -12.703], [-4.229, 2.885, -12.596], [-1.708, 3.908, -12.233], [-6.336, 1.087, -11.833], [-2.116, 1.192, -11.1], [-4.319, 4.756, -10.043], [-8.669, 4.623, -9.963], [-6.461, 3.084, -9.942], [-2.206, 3.24, -9.443], [-6.534, 1.591, -7.692], [-8.675, 6.13, -7.68], [-4.422, 6.148, -7.654], [-2.189, 1.455, -7.495], [-4.358, 4.62, -5.448], [-6.537, 3.076, -5.448], [0.0, 4.62, -5.448], [-2.179, 3.076, -5.448], [-4.358, 0.0, -3.269], [-6.537, 1.532, -3.269], [0.0, 0.0, -3.269], [-2.179, 1.532, -3.269], [-4.358, 4.62, -1.09], [-6.537, 3.076, -1.09], [0.0, 4.62, -1.09], [-2.179, 3.076, -1.09], [-4.358, 0.0, 1.09], [-6.537, 1.532, 1.09], [0.0, 0.0, 1.09], [-2.179, 1.532, 1.09], [-4.358, 4.62, 3.269], [-6.537, 3.076, 3.269], [0.0, 4.62, 3.269], [-2.179, 3.076, 3.269], [-4.358, 0.0, 5.448], [-6.537, 1.532, 5.448], [0.0, 0.0, 5.448], [-2.179, 1.532, 5.448], [-4.303, 4.595, 7.574], [-6.512, 3.118, 7.602], [-0.004, 4.62, 7.621], [-2.15, 3.027, 7.668], [-0.041, 0.06, 9.718], [-4.3, 6.133, 9.719], [-6.458, 1.567, 9.769], [-2.258, 1.765, 10.086], [-1.88, 5.53, 11.732], [-4.525, 4.233, 11.863], [-7.868, 0.551, 12.062], [-6.381, 2.523, 12.12], [0.004, 3.584, 12.608], [-4.927, 0.761, 12.944], [-2.275, 2.021, 13.48], [-0.544, 5.988, 13.931], [-6.545, 4.866, 13.989], [-4.83, 2.824, 14.178], [-3.25, 5.078, 14.5], [-7.511, 1.759, 14.564], [-0.592, 3.944, 15.696], [-4.914, 0.891, 15.885], [-3.096, 2.903, 16.015], [-7.526, 5.9, 16.183], [-1.44, 0.892, 16.358], [-5.746, 3.91, 16.579], [-7.543, 1.866, 17.795], [-3.135, 4.954, 17.756], [-5.786, 6.032, 18.202], [-1.408, 2.929, 18.073], [-8.436, 4.952, 18.514], [-4.002, 1.893, 18.52], [-5.807, 3.938, 19.79], [-1.46, 0.873, 19.795], [-4.067, 5.94, 20.161], [-8.426, 2.85, 20.134], [-6.687, 0.854, 20.531], [-2.313, 3.95, 20.498], [-8.455, 4.936, 21.776], [-4.066, 1.866, 21.793], [-6.697, 2.93, 22.154], [-2.353, 6.011, 22.179], [-0.583, 1.844, 22.529], [-4.961, 4.932, 22.519], [-6.757, 0.832, 23.825], [-2.367, 3.909, 23.8], [-5.002, 2.816, 24.164], [-0.653, 5.916, 24.187], [-7.613, 3.934, 24.497], [-3.184, 0.873, 24.565]]}}], "notes_on_the_results": {"notes": ["the search could add or remove atoms at the chemical potentials given, as if from a reservoir, and the interface energy includes what that gained; had the two crystals been their only source, with pure elements left over or the alloy's proportions shifted, the same cells would give 0.22 J/m², or less if those elements reacted in turn"]}, "run_times": ["structure search with the learned potential PET-MAD, 2 runs (97 to 140 atoms): 631 to 691 s each on 16 vCPUs (AMD EPYC).", "r²SCAN relaxation in our DFT code, 2 runs (97 to 140 atoms): 160 to 344 s each on 16 vCPUs (AMD EPYC).", "r²SCAN single point in our DFT code (140 atoms): 1,062 s on 16 vCPUs (AMD EPYC).", "r²SCAN single point in our DFT code (97 atoms): 206 s on 16 vCPUs (AMD EPYC)."]}